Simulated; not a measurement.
{"formula": "Ni5Si", "space_group": "Amm2", "property": "Bader charges", "method": {"name": "r²SCAN, with Bader's analysis of the density", "program": "our DFT code", "known_error": "In our tests on over 100 crystals, our DFT code's and VASP's mean charges of an element differed by 0.01 e in the median, and by about 0.3 e at most, in perchlorates, where our DFT code's match a calculation with all the electrons."}, "notes": ["Sites are numbered by element in the order of the structure's list, and are given only where an element's atoms differ by 0.05 e or more.", "A Bader charge is not an oxidation state: in a salt it's usually smaller, and in an alloy it also counts how the atoms share the space.", "Our own script averages the atoms' charges, and gives any maximum of the density on a bond between two like atoms of a non-metal or metalloid to those atoms.", "Electrons between the atoms, as in an electride, count as an atom's unless the density has a maximum there.", "The remaining notes are on the crystal's structure and ground state.", "r²SCAN can give a metal moments that are too large, or that the real one lacks, and can choose the wrong order."], "caution": "The crystal's structure or ground state is in some doubt; see the notes after the results.", "structure": {"cell": {"a": 3.98, "b": 2.533, "c": 12.497}, "sites": [["Ni", "2a", 0, 0, 0], ["Ni", "2a", 0, 0, 0.3309], ["Ni", "2a", 0, 0, 0.6642], ["Ni", "2b", 0.5, 0, 0.1198], ["Ni", "2b", 0.5, 0, 0.4452], ["Si", "2b", 0.5, 0, 0.7825]], "relaxed_in": "r²SCAN", "starting_structure": "a calculated one from the Alexandria database"}, "values": {"mean_charges_e": {"Ni": -0.08, "Si": 0.41}, "charges_of_unlike_sites_e": {"Ni1": 0.01, "Ni2": -0.16, "Ni3": -0.04, "Ni4": -0.11, "Ni5": -0.12}, "mean_basin_volumes_Å3": {"Ni": 10.5, "Si": 10.6}}, "ground_state": {"method": "r²SCAN", "program": "our DFT code", "energy_above_hull_meV_per_atom": 107, "magnetic_order": "ferromagnetic"}, "notes_on_the_results": {"notes": ["The remaining notes are on the crystal's structure and ground state.", "Another structure of this formula, one from Alexandria in space group Cmmm, lies 79 meV per atom below the crystal."]}, "run_times": {"this_property": ["Our DFT code, r²SCAN single point with Bader charges (6 atoms, 1,440 k-points, spin-polarised): 3.5 min on 4 vCPUs (Intel Xeon)."]}}